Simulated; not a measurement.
{"formula": "Cu2MgSiSe2S2", "space_group": "C2", "property": "lattice thermal conductivity", "of": {"temperature_K": 600}, "method": {"name": "the phonons' Boltzmann equation with three-phonon, four-phonon and isotope scattering, and wave-like tunnelling between branches, on forces from r²SCAN", "program": "The DFT code, phono3py 4.13 and FourPhonon 1.3, with our own scripts for the force constants", "known_error": "In our test of r²SCAN near 300 K on 7 crystals with such strongly damped phonons, it was typically a factor of 1.4 from the measured value, and mostly too low."}, "notes": ["Se and S are ordered here on sites with like surroundings, over which a real sample may mix them at random. The conductivity is the ordered model's. Scattering by disorder is left out, so the disordered alloy's may be several times lower, above all where it mixes unlike masses.", "The conductivity is a mean over directions, for the perfect lattice as it is at 0 K, whether or not that survives to this temperature.", "The force constants were fitted to the forces in 178 randomly displaced supercells, with Born charges found by perturbation theory with r²SCAN.", "The strongest bonds set the cubic forces' share, which says little of a loosely held atom.", "The carriers' medians are weighted by the heat that each mode carries, and that of the free path needn't be the product of the other two. These medians follow whichever modes still carry the heat, so more scattering can raise them.", "Branches are counted from the lowest at each wavevector.", "The phonons' mesh has 1,210 wavevectors, and a listed mode's share of the heat is that of all its equivalent wavevectors together. The modes nearest Γ also stand for the longer waves that the mesh misses, so their shares, and those of the lowest frequencies, depend on the mesh. The four-phonon rates are sampled at random, so the lifetime and share of a mode that is scattered mostly that way can be far off.", "Tunnelling between branches is in the conductivity, and is left out of the shares of the heat and of the medians.", "The grains' walls are taken to scatter every phonon. The values by axis within one grain have the bulk crystal's tunnelling.", "Wavevectors q are in the reciprocal axes of the conventional cell.", "The remaining notes are on the crystal's structure and ground state.", "r²SCAN puts Cu's and Ag's filled d levels too high, so such a compound's gap is typically 0.6 to 1.1 eV too narrow, and can close."], "caution": "Some of these results are doubtful; see the notes after them.", "structure": {"cell": {"a": 11.84, "b": 5.529, "c": 5.541, "beta": 117.09}, "sites": [["Cu", "4c", 0.2504, 0, 0.2787], ["Mg", "2a", 0, 0.5118, 0], ["Si", "2b", 0, 0.9853, 0.5], ["Se", "4c", 0.1303, 0.2221, 0.8578], ["S", "4c", 0.1239, 0.7693, 0.3985]], "relaxed_in": "r²SCAN", "starting_structure": "a calculated one from the Open Quantum Materials Database"}, "values": {"conductivity_W_per_m_K": 2.1, "conductivity_by_axis_W_per_m_K": {"a": 2.1, "b": 2.1, "c": 2.2}, "principal_conductivities_W_per_m_K": [1.9, 2.1, 2.3], "isotopically_pure_conductivity_W_per_m_K": 2.1, "conductivity_in_100_nm_grains_W_per_m_K": 1.3, "conductivity_by_axis_within_one_100_nm_grain_W_per_m_K": {"a": 1.3, "b": 1.3, "c": 1.4}, "frequency_below_which_heat_is_carried_in_100_nm_grains_cm-1": {"50%": 42, "90%": 95}, "percent_of_heat_by_the_lowest_three_branches_in_100_nm_grains": 85, "lattice_thermal_diffusivity_mm2_per_s": 1.0, "isochoric_heat_capacity_MJ_per_m3_K": 1.99, "heat_carriers": {"median_free_path_nm": 54, "median_speed_km_per_s": 2.6, "median_lifetime_ps": 20, "percent_of_heat_capacity_that_carries_half_the_heat": 0.28}, "frequency_below_which_heat_is_carried_cm-1": {"50%": 31, "90%": 63}, "percent_of_heat_by_frequency_cm-1": {"0 to 20": 25, "20 to 40": 39, "40 to 60": 25, "60 to 80": 4, "80 to 100": 2, "100 to 120": 2, "over 120": 4}, "percent_of_heat_by_branch": {"1": 39, "2": 33, "3": 19, "4": 1, "5": 1, "6": 1, "7 to 24": 6}, "modes_that_carry_the_most_heat": [{"branch": 1, "at": "q = (0, 0, 1/11)", "equivalent_wavevectors": 2, "frequency_cm-1": 15, "speed_km_per_s": 2.9, "lifetime_ps": 110, "percent_of_heat": 3.8}, {"branch": 2, "at": "q = (1/5, 1/11, −1/11)", "equivalent_wavevectors": 4, "frequency_cm-1": 22, "speed_km_per_s": 2.9, "lifetime_ps": 54, "percent_of_heat": 3.1}, {"branch": 1, "at": "q = (0, 1/11, 0)", "equivalent_wavevectors": 2, "frequency_cm-1": 15, "speed_km_per_s": 2.9, "lifetime_ps": 94, "percent_of_heat": 3.1}, {"branch": 1, "at": "q = (1/5, 0, −1/11)", "equivalent_wavevectors": 2, "frequency_cm-1": 14, "speed_km_per_s": 2.4, "lifetime_ps": 130, "percent_of_heat": 3.0}, {"branch": 2, "at": "q = (0, 1/11, 0)", "equivalent_wavevectors": 2, "frequency_cm-1": 17, "speed_km_per_s": 2.9, "lifetime_ps": 92, "percent_of_heat": 2.9}, {"branch": 2, "at": "q = (0, 1/11, 1/11)", "equivalent_wavevectors": 4, "frequency_cm-1": 23, "speed_km_per_s": 3.1, "lifetime_ps": 42, "percent_of_heat": 2.8}, {"branch": 1, "at": "q = (1/5, 0, 0)", "equivalent_wavevectors": 2, "frequency_cm-1": 17, "speed_km_per_s": 2.7, "lifetime_ps": 87, "percent_of_heat": 2.7}, {"branch": 3, "at": "q = (0, 1/11, 0)", "equivalent_wavevectors": 2, "frequency_cm-1": 27, "speed_km_per_s": 4.8, "lifetime_ps": 29, "percent_of_heat": 2.5}], "heat_capacity_weighted_anharmonic_linewidth_percent_of_frequency": 7.0, "that_linewidth_without_four_phonon_scattering_percent": 4.5, "cubic_forces_at_classical_thermal_displacements_percent_of_harmonic": 28, "four_phonon_percent_of_heat_carrying_phonons_scattering": 22, "tunnelling_percent_of_conductivity": 9}, "ground_state": {"method": "r²SCAN", "program": "dft", "energy_above_hull_meV_per_atom": 22, "magnetic_order": "none"}, "notes_on_the_results": {"notes": ["The direction of the lowest principal value lies 18° from the normal to b and c.", "The conductivity would be 26% higher without four-phonon scattering, and unchanged in the relaxation-time approximation.", "Our own correction for the longest sound waves, which phono3py's mesh samples poorly, gives 18% of the conductivity.", "Tunnelling isn't calculated again for the mean values without four-phonon scattering, with one isotope of each element and in grains, but is held at 0.19 W/(m K).", "By the fitted force constants, the lowest optical mode at Γ is 73 cm⁻¹, with 43% of its kinetic energy on Cu, 36% on Se and 11% on Mg; and the lowest mode of the waves that double the cell, at q = (1/2, 1/2, 1/2), is 52 cm⁻¹, with 64% of its kinetic energy on Cu and 28% on Se.", "At 600 K its phonons are strongly damped. Heat then also shifts their frequencies, which is left out, and can change the value by a third or more.", "A separate calculation of its harmonic spectrum, by frozen waves, found no imaginary mode at its own wavevectors."]}, "run_times": {"this_property": ["Drawing of randomly displaced supercells: 1 s on 4 vCPUs (Intel Xeon).", "r²SCAN single point, 76 runs: from 10 s (40 atoms, 9 k-points) to 28 s (40 atoms, 24 k-points) on 16 vCPUs (AMD EPYC), summing to 19 min.", "r²SCAN single point, 106 runs: from 18 s (24 atoms, 12 k-points) to 52 s (40 atoms, 2×2×2 k-mesh) on 4 vCPUs (AMD EPYC), summing to 56 min.", "r²SCAN DFPT permittivity and Born charges with their ground state (8 atoms, 96 k-points, further k-points of its own for the field's response): 36 s on 16 vCPUs (AMD EPYC).", "phono3py and FourPhonon, phonon Boltzmann transport with three-phonon scattering and randomly sampled four-phonon processes, after a fit of force constants to given forces (8 atoms, 1,210 three-phonon q-points): 4.5 min on 16 vCPUs (AMD EPYC).", "Together these used 10 vCPU-hours."]}}